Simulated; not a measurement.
{"formula": "LaZnSbO", "space_group": "P4/nmm", "property": "point defect", "of": {"defect": "Zn vacancy"}, "method": {"name": "DD-RSH-CAM supercell at one k-point, with the atoms held where r²SCAN left them after a search in PBEsol, and corrected for its size", "program": "VASP 6.6.1, with our DFT code for the band gap and the permittivities, and pydefect 0.10.1 for the correction"}, "notes": ["At a charge of 0 or above, the vacancy's holes can bond the anions around it in many ways. So further starting structures brought those anions together, or moved one towards the empty site. The most promising new structures, if any, were also relaxed in r²SCAN, and count where it finds them clearly lower. A still lower one isn't ruled out.", "The remaining notes are on the crystal's structure and ground state.", "With spin–orbit coupling a gap in r²SCAN is usually too narrow, so it needn't be nearer the real one than the gap without."], "caution": "Some of these results are doubtful; see the notes after them.", "structure": {"origin_choice": 2, "cell": {"a": 4.228, "c": 9.602}, "sites": [["La", "2c", 0.25, 0.25, 0.3796], ["Zn", "2a", 0.75, 0.25, 0], ["Sb", "2c", 0.25, 0.25, 0.8226], ["O", "2b", 0.75, 0.25, 0.5]], "relaxed_in": "r²SCAN", "starting_structure": "a calculated one from the Materials Project"}, "values": {"host_band_gap_eV": 0.79, "stable_charges": [0, -1, -2], "transition_levels": [{"charges": "0/-1", "above_valence_band_eV": 0.01, "below_conduction_band_eV": 0.78, "kind": "shallow acceptor"}, {"charges": "-1/-2", "above_valence_band_eV": 0.05, "below_conduction_band_eV": 0.74, "kind": "shallow acceptor"}]}, "ground_state": {"method": "r²SCAN", "program": "our DFT code", "energy_above_hull_meV_per_atom": 0, "magnetic_order": "none"}, "notes_on_the_results": {"notes": ["Those differ slightly, which adds to the error of any difference between the runs, and can by itself fail a check.", "Charges from +2 to −2 were calculated, in a supercell of 48 atoms whose images lie 9.5 Å apart. There, at one mean-value k-point, away from Γ, VASP relaxed ten defect structures with PBEsol, and then, with r²SCAN, the best at each charge that the defect held. A relaxation stops, often at its first step in the second functional, once it is predicted to gain under 4 meV more in the first or 8 meV in the second, and that gain is counted. One that runs out of steps may have up to 50 meV left. The size correction (after Kumagai and Oba) uses a static permittivity of 24 to 26 by axis, from our DFT code's perturbation theory with r²SCAN. That functional gives this crystal a direct gap of only 0.20 eV, so the permittivity is a rough one, from a coarse k-mesh that avoids the points of high symmetry.", "VASP then ran DD-RSH-CAM on two of the defect's structures and on the perfect cell, with the atoms held. Those are the states that were stable in r²SCAN or might become so, and the hybrid hasn't tested any other charge. The valence-band top is the perfect cell's highest level, moved by r²SCAN's step from its k-point to the true top, and the gap of 0.8 eV is DD-RSH-CAM's by our DFT code. Spin–orbit coupling is left out, and may narrow that gap by up to a few tenths of an eV. DD-RSH-CAM's share of exact exchange falls from 100% at short range to 10% at long range, which is the inverse of the crystal's electronic permittivity, and is half way between at 0.4 Å.", "As the Fermi level rises through the gap, the defect's charge goes from 0 to −1, then −2. (0/−1) is shallow: no deeper state of its hole was found, and a hydrogen-like model with a calculated band mass of 0.55 free-electron masses binds it by roughly 0.012 eV. (−1/−2) is shallow: no deeper state of its hole was found, and a hydrogen-like model with a calculated band mass of 0.55 free-electron masses binds it by roughly 0.047 eV. No positive state was found to be stable in the gap.", "Counting from the valence-band top, the study from r²SCAN's energies, in HSE06's gap of 0.6 eV, has (0/−1) shallow, about 0.012 eV from the valence-band top by a hydrogen-like model; (−1/−2) shallow, about 0.047 eV from the valence-band top by a hydrogen-like model.", "At a charge of −2, its 4 nearest Sb (at first 2.71 Å away) move by under 0.05 Å on average, and its 4 nearest Zn (at first 2.99 Å away) move about 0.2 Å inwards.", "In DD-RSH-CAM some of the charge is in a band at a charge of −1, so that state is left out.", "These further numbers aren't settled. A state at a charge of −1 isn't counted, since some of the charge is in a band. If it is counted, then by DD-RSH-CAM's own states, at −1 and −2, (−1/−2) lies 0.39 eV below the conduction-band bottom. The energy of so spread a hole depends on the cell. At its one k-point, the perfect crystal's highest filled level lies 0.12 eV below the valence-band top, and the hole gains up to 0.18 eV by exchange with itself.", "A shallow level's depth isn't the hybrid's own, since the model takes its mass and permittivity from the study in r²SCAN. In our tests on nine oxides of Zn, Cd or main-group metals, DD-RSH-CAM's gap was always wider than the measured one, by 0.7 eV on average. So this gap may be too wide, and levels may lie nearer one edge or both than is given.", "The remaining notes are on the crystal's structure and ground state.", "In r²SCAN, a gap as narrow as this crystal's is often half the real one, or less."], "on_the_method": {"known_error": "This sort of defect wasn't checked systematically, but donors' levels deeper than 0.1 eV were 0.4 eV from measured ones on average, and anion vacancies' 0.2 eV."}}, "run_times": {"this_property": ["Our DFT code, r²SCAN DFPT permittivity and Born charges with their ground state (8 atoms, 256 k-points, further k-points of its own for the field's response): 2.2 min on 4 vCPUs (Intel Xeon 6975P-C).", "Our DFT code, RPA@r²SCAN dielectric matrix at one q-point with its ground state (8 atoms, 4 k-points, 716 empty bands, 150 eV screening cutoff): 15 s on 16 vCPUs (Intel Xeon).", "Our DFT code, DD-RSH-CAM single point (8 atoms, 147 k-points): 77 s on 16 vCPUs (Intel Xeon).", "Our DFT code, DD-RSH-CAM's screened stand-in single point with band energies, 5 runs (8 atoms, 147 k-points): from 96 s (bands at 6 k-points) to 3.9 min (bands at 9 k-points) on 16 vCPUs (Intel Xeon), summing to 14 min.", "Our DFT code, r²SCAN single point (8 atoms, 64 k-points): 8 s on 4 vCPUs (Intel Xeon).", "Our DFT code, HSE06 single point (8 atoms, 147 k-points): 2.0 min on 16 vCPUs (Intel Xeon).", "Our DFT code, HSE06 single point with band energies, 5 runs (8 atoms, 147 k-points): from 2.5 min (bands at 5 k-points) to 4.9 min (bands at 9 k-points) on 16 vCPUs (Intel Xeon), summing to 19 min.", "Our DFT code, r²SCAN single point with band energies (8 atoms, 147 k-points, bands at 4 k-points): 11 s on 4 vCPUs (Intel Xeon).", "Our DFT code, r²SCAN DFPT permittivity and Born charges with their ground state (8 atoms, 75 k-points): 5.6 min on 4 vCPUs (Intel Xeon).", "Our DFT code, r²SCAN DFPT Γ-point phonons with their ground state (8 atoms, 75 k-points): 6.2 min on 16 vCPUs (Intel Xeon).", "pydefect, finite-size charge corrections, 8 runs: 2 to 3 s each on 4 vCPUs, summing to 17 s.", "Its runs, timed or not, include those on the perfect crystal, and the semilocal search for the defect's structures."]}}